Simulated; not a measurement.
{"formula": "Ag2GaAlS4", "space_group": "I-4", "property": "surface energy and band edges", "of": {"face": "(1 0 2)", "terminations": ["S, with Ag2GaAlS2 at 0.15 Å beneath it as cut", "S, with Ag2GaAlS2 at 0.17 Å beneath it as cut"]}, "method": {"name": "r²SCAN on a slab, with HSE06 for the band edges that are marked so", "program": "dft", "known_error": "In our tests on ten faces, ionisation energies were on average 0.4 eV off in HSE06 and 0.8 in r²SCAN, and up to 1.1 and 1.7 too low (MgO), and seven faces' affinities 0.3 and 0.4 eV off on average, and up to 0.9 and 1.2; the surface energy is untested."}, "notes": ["The band edges are the crystal's own, and leave out the face's states in the gap, which either side may hold.", "The cut breaks 4.5 Ag–S (2.56 Å), 2.3 Al–S (2.26 Å) and 2.3 Ga–S (2.28 Å) bonds per nm², for the two new faces together.", "The slab's two sides differ, so its energy and stress are their means, and any pair of numbers is in the order of the terminations.", "The slab is bare and stoichiometric. A learned potential (PET-OMat) chose its cut and starting positions, from which r²SCAN relaxed it, with its middle held. A reconstruction may have been missed.", "The remaining notes are on the crystal's structure and ground state.", "r²SCAN puts Cu's and Ag's filled d levels too high, so such a compound's gap is typically 0.6 to 1.1 eV too narrow, and can close."], "structure": {"cell": {"a": 5.745, "c": 10.36}, "sites": [["Ag", "2a", 0, 0, 0], ["Ag", "2c", 0, 0.5, 0.25], ["Ga", "2b", 0, 0, 0.5], ["Al", "2d", 0, 0.5, 0.75], ["S", "8g", 0.2078, 0.2514, 0.6262]], "relaxed_in": "r²SCAN", "starting_structure": "a calculated one from the Open Quantum Materials Database", "slab": {"atoms": 72, "thickness_A": 17.3, "surface_cell": {"a": 5.74, "b": 15.47, "gamma": 90.0}}}, "values": {"mean_surface_energy_J_per_m2": 0.56, "ionisation_energy_eV": [6.25, 6.27], "electron_affinity_eV": [4.21, 4.22], "ionisation_energy_hse06_eV": [6.73, 6.75], "electron_affinity_hse06_eV": [4.02, 4.04], "filled_surface_states_above_valence_top_eV": 0.47, "mean_tensile_surface_stress_averaged_over_directions_N_per_m": 0.3, "outer_atoms_move_out_from_slab_middle_A": [{"S": 0.37}, {"S": 0.33}]}, "ground_state": {"method": "r²SCAN", "program": "dft", "energy_above_hull_meV_per_atom": 1, "magnetic_order": "none"}, "run_times": {"this_property": ["The learned potential PET-OMat, first guess at the structure, which DFT may not use (8 atoms): 10 s on 4 vCPUs (Intel Xeon).", "The learned potential PET-OMat, screening and relaxations of candidate slabs, 3 runs (at most 128 atoms): from 94 s (1 face) to 8.2 min (14 faces) on 16 vCPUs (AMD EPYC), summing to 11 min.", "r²SCAN single point, 11 runs (cell with vacuum): from 15 s (24 atoms, 16 k-points) to 52 s (72 atoms, 8 k-points) on 16 vCPUs (AMD EPYC), summing to 5.1 min.", "r²SCAN single point, 8 runs: from 10 s (8 atoms, 80 k-points) to 31 s (24 atoms, 16 k-points, cell with vacuum) on 4 vCPUs, summing to 2.5 min.", "r²SCAN relaxation in a fixed cell, 2 runs (24 atoms, 9 k-points, cell with vacuum): 41 s (4 steps) and 46 s (5 steps) on 4 vCPUs (Intel Xeon 6975P-C).", "r²SCAN relaxation in a fixed cell, 6 runs (cell with vacuum): from 18 s (24 atoms, 9 k-points, 5 steps) to 66 s (72 atoms, 6 k-points, 6 steps) on 16 vCPUs (AMD EPYC), summing to 3.4 min.", "r²SCAN single point with band energies, 4 runs (cell with vacuum): from 55 s (32 atoms, 16 k-points, bands at 29 k-points) to 2.0 min (72 atoms, 8 k-points, bands at 22 k-points) on 16 vCPUs (AMD EPYC), summing to 4.8 min.", "r²SCAN single point with band energies (8 atoms, 4×4×4 k-mesh, bands at 1 k-point): 7 s on 4 vCPUs (AMD EPYC).", "HSE06 single point with band energies (8 atoms, 4×4×4 k-mesh, bands at 2 k-points): 22 s on 16 vCPUs (AMD EPYC).", "HSE06 single point, 4 runs (cell with vacuum): from 1.7 min (24 atoms, 4 k-points) to 7.2 min (48 atoms, 3 k-points) on 16 vCPUs (AMD EPYC), summing to 16 min.", "Together these used 11 vCPU-hours.", "These runs were for 4 cuts of its faces together."]}}